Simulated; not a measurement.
{"property": "binding of a point defect to a dislocation", "host": "InP", "host_structure": "zinc-blende", "dislocation": "perfect 60° dislocation", "burgers_vector": "1/2⟨110⟩, 4.18 Å long", "line": "⟨110⟩", "glide_plane": "{111}", "core": "In core", "form": "glide set, with a 5/7 ring and a single period (rings as seen along the line)", "defect": "Cr in place of In", "series": ["Substitutes for In, and its vacancy, at the perfect 60° dislocation (In core) in InP, by defect", "Cr in place of In at the dislocations of InP, by dislocation"], "definition": "The defect's energy in the perfect crystal less that at its best place found at the core, each over the same cell without it, so that a positive value means attraction. The defect is defined by the atoms added and removed, and may take any shape. The main value has the Fermi level at the middle of each method's own gap, and on each side the charge that HSE06 makes stable there, among those found. The cores' own bands keep their filling.", "cell": "A periodic cell of 576 atoms, 16.7 Å long along the line, has two straight dislocations of opposite sign. Each lies 20 Å from the nearest other, and the cell was strained to cancel its mean stress, except along the line. They were begun undissociated, and the cell is too small for widely split partials. The two cores are chemically unlike, and can carry opposite charges, which shifts each one's electrostatic potential. One dislocation takes the defect.", "method": "Plane-wave PAW DFT in our DFT code, at 0 K, with no vibrations or spin–orbit coupling. Every run has a cutoff of 330 eV (the middle of its fade, and below the program's default for many elements) and Gaussian smearing of 0.01 eV. r²SCAN relaxed the structures, at its own lattice. The values in HSE06 and a dielectric-dependent r²SCAN hybrid (10.3% exact exchange, which is 1/ε∞ in r²SCAN) are single points on those. Each supercell's energy follows our DFT code's search for lower electronic states, magnetic ones included. The reference is a perfect supercell of 576 atoms with the same length along the line. Forces are under 0.02 eV/Å, at the k-point (¼, ¼, ¼). Charged cells have Kumagai and Oba's correction, with r²SCAN's static permittivity (a mean of 12.7), and the two cells are aligned by the potential at the atoms farthest from the cores. A charge counts only where our own test finds its carriers bound to the defect, and not spread through the cell or along a core. A carrier that only a hybrid's own relaxation would trap is missed.", "search": "At the core the learned potential PET-OMat made 56 relaxations, from unlike sites and from random leaps. At each charge of the main search another learned potential relaxed 36 starts. DFT relaxed 15 structures: the lowest of those and some sites picked for their strain or bonding, and at other charges its own lowest. The perfect crystal was searched likewise, with 4 in DFT.", "known_errors": "This kind of calculation missed its small check against measurements. In Si, r²SCAN binds neutral O 44% and neutral B 90% more strongly than measured, and neutral Au 53% more weakly, though measurements average over sites. A weaker check of sites, mostly against images of nitride alloys, passed with 9 of 10: in eight cases in GaN, AlN and diamond (four from one experiment) r²SCAN puts the solute on the observed side of the core, as its size alone would, and in GaN it picks the dislocation that gathers more Al, but not the one that gathers more Mg. Binding energies in other hosts, and the charge levels, are unchecked. In 15 repeats, a cell with 1.8 times the atoms changed r²SCAN's binding by 0.025 eV (3%) on average, and by up to 0.08 eV (20%) for a charged dopant in GaAs. In 5, a longer line changed it by 0.016 eV (1%) on average. In 29 random cases, two searches from different seeds, one twice as wide and neither with exchanges of atoms, gave main values within 0.05 eV in 25. For a vacancy and an interstitial in SiC they differed by 0.6 and 0.7 eV (19 and 66%). In 6 cases the energy at some charge differed by over 0.1 eV, so the other charges and the levels are less sure. On 67 bindings in 14 semiconductors, r²SCAN in VASP differed by 0.024 eV (2%) on average, and at most by 0.18 eV (43%), for Cu in InP. That leaves out five in which VASP ended in another spin state, and those in which it gave no value. In 58 tests of r²SCAN, PBEsol and RPBE on small cells, these settings gave forces within 0.5% of those at 600 eV with the default cores.", "charge": {"at_the_core": 0, "in_the_perfect_crystal": 0}, "binding_energy_eV": {"r²SCAN": 0.6, "HSE06": 0.6, "dielectric-dependent r²SCAN hybrid": 0.58}, "agreement": "All find attraction. They span 0.02 eV, or 3% of their mean size.", "by_charge": {"+1": {"r²SCAN at the core": "4 P at 2.28–2.30 Å, 2.0 μB", "r²SCAN in the perfect crystal": "4 P at 2.34 Å, 2.0 μB", "binding_eV": {"r²SCAN": 0.54, "HSE06": 0.55}}, "0": {"r²SCAN at the core": "4 P at 2.32–2.36 Å, 3.0 μB", "r²SCAN in the perfect crystal": "4 P at 2.39–2.41 Å, 3.0 μB", "binding_eV": {"r²SCAN": 0.6, "HSE06": 0.6}}, "−1": {"r²SCAN at the core": "4 P at 2.38–2.50 Å, 4.0 μB", "r²SCAN in the perfect crystal": "4 P at 2.41–2.45 Å, 4.0 μB", "binding_eV": {"r²SCAN": 0.7, "HSE06": 0.69}}, "−2": {"r²SCAN at the core": "4 P at 2.42–2.48 Å, 5.0 μB, but not stable while the clean core is neutral, so the core itself may hold these carriers", "r²SCAN in the perfect crystal": "4 P at 2.43 Å, 5.0 μB, and metastable, as freeing carriers to a band gains 0.40 eV"}}, "charge_levels": {"about": "Transitions between the charges that count, in eV above the perfect crystal's valence edge, so with no shallow, hydrogen-like ones. HSE06 has only the charges that r²SCAN makes stable, or nearly so, in or near its gap, at the core or in the crystal. The core's are given only within the window in which the clean core stays neutral, as judged by the clean array's bands and by opening or forming a bond to trap two carriers, with like trials of one.", "r²SCAN": {"crystal's_gap": 1.03, "in_the_perfect_crystal": {"+1/0": 0.33, "0/−1": 0.84}, "window": [0.22, 0.89], "at_the_core": {"+1/0": 0.27, "0/−1": 0.73}, "binding_eV_with_the_Fermi_level_at_the_window's_ends": [0.54, 0.7]}, "HSE06": {"crystal's_gap": 1.36, "in_the_perfect_crystal": {"+1/0": 0.22, "0/−1": 0.8}, "window": [0.24, 1.2], "at_the_core": {"0/−1": 0.7}, "binding_eV_with_the_Fermi_level_at_the_window's_ends": [0.6, 0.69]}}, "by_place": {"about": "r²SCAN's binding at each unlike place that it relaxed, with the charge 0 there and in the perfect crystal.", "columns": ["x from the core's middle (Å)", "y", "the clean site's volume (% over the crystal's)", "nearest atoms", "binding (eV)"], "rows": [[-1.5, 4.2, -5.5, "4 P at 2.32–2.36 Å", 0.6], [-3.3, 0.8, -2.0, "4 P at 2.34–2.46 Å", 0.51], [2.0, 4.3, -5.2, "4 P at 2.32–2.39 Å", 0.47], [2.8, 0.9, 2.7, "3 P + 1 In at 2.33–2.70 Å", 0.35], [0.4, 0.9, 22.7, "3 P + 1 In at 2.40–2.88 Å", 0.13], [-9.6, -9.5, 0.0, "4 P at 2.39–2.40 Å", 0.06, "between the dislocations"]]}, "structures_in_r²SCAN": {"about": "Of the main states. Atoms are given in Å from the guest, with z along the line, and at the core y normal to {111}. The crystal's nearest neighbours are 2.56 Å apart. A Löwdin charge depends on its basis, and suits only a comparison of the two places.", "clean_core": {"period_ang": 4.18, "in_8.35_ang_of_line": {"rings_of_3_4_5_or_7_atoms": {"5": 2, "7": 6}, "atoms_without_their_four_usual_neighbours": {"In bonded to 1 In and 2 P": 2, "In bonded to 1 In and 3 P": 2}}, "shortest_and_longest_bonds_ang": {"In–P": [2.48, 2.73], "In–In": [2.75, 2.75]}, "least_and_greatest_bond_angle_deg": [92, 144]}, "at_the_core": {"ang_from_the_core's_middle": 4.5, "side": "the extra half-plane's (compressed)", "clean_site's_Voronoi_volume_percent_over_the_crystal's": -5.5, "clean_site's_neighbours": {"P": 4}, "electron's_potential_energy_at_the_clean_site_over_the_far_atoms'_eV": -0.03, "nearest_atoms": "4 P at 2.32–2.36 Å", "ang_off_its_site": 0.08, "host_atoms_that_moved_over_0.3_bonds": 0, "Lowdin_charge_e": 0.86, "moment_added_to_the_cell_muB": 3.0, "guest's_Hirshfeld_moment_muB": 2.91, "atoms": ["Cr 0.00 0.00 0.00", "P 0.98 -0.76 1.96", "P -2.13 -0.87 0.35", "P -0.11 2.34 0.04", "P 1.06 -0.59 -2.02", "In 1.40 -2.97 -1.16", "In -3.41 -0.10 -1.77", "In 3.39 0.08 1.85", "In -1.87 -3.43 0.58", "In 2.24 3.33 -0.12", "In -1.27 3.31 -2.01", "In -1.29 3.29 2.11", "In 3.48 0.09 -2.28", "In -0.08 0.04 4.17", "In -0.03 0.05 -4.22", "In -3.52 -0.11 2.36", "In 1.41 -3.06 3.00"]}, "in_the_perfect_crystal": {"nearest_atoms": "4 P at 2.39–2.41 Å", "ang_off_its_site": 0.08, "host_atoms_that_moved_over_0.3_bonds": 0, "Lowdin_charge_e": 0.93, "moment_added_to_the_cell_muB": 3.0, "guest's_Hirshfeld_moment_muB": 2.98, "relaxation_volume_from_the_cell's_pressure_ang3": -12.3, "atoms": ["Cr 0.00 0.00 0.00", "P 1.03 -0.73 -2.03", "P -0.07 2.38 -0.12", "P -2.27 -0.73 -0.11", "P 1.12 -0.81 1.97", "In 3.55 0.01 2.04", "In 3.50 0.03 -2.11", "In 1.14 -3.32 -2.11", "In -1.23 3.37 1.98", "In 2.32 3.37 -0.07", "In -3.59 0.03 1.98", "In -2.41 -3.32 -0.06", "In 1.17 -3.36 2.04", "In -0.03 0.01 4.11", "In -3.63 0.03 -2.15", "In -0.06 0.04 -4.22", "In -1.25 3.41 -2.16"]}}, "run_times": ["r²SCAN relaxation of the host alone in the dipole's cell, with a search for lower electronic states, in our DFT code (576 atoms): 53 s on one H200.", "a search of a defect's sites and shapes, with the learned potential PET-OMat, 2 runs (576 atoms): 186 to 278 s each on 16 vCPUs (AMD EPYC, AMD EPYC 9755).", "r²SCAN relaxation of the defect in the dipole's cell, with a search for lower electronic states, in our DFT code, 15 runs (576 atoms): 100 to 187 s each on one H100.", "relaxations with a learned potential, and not DFT, 8 runs (576 atoms): 2 to 8 s each on one shared H100.", "HSE06 single point of the defect in the dipole's cell, with a search for lower electronic states, in our DFT code, 4 runs (576 atoms): 167 to 497 s each on one H100.", "HSE06 single point of the host alone in the dipole's cell, with a search for lower electronic states, in our DFT code (576 atoms): 116 s on one H100.", "r²SCAN relaxation of carriers that the clean core traps, in the dipole's cell, with a search for lower electronic states, in our DFT code, 6 runs (576 atoms): 145 to 476 s each on one H100.", "HSE06 single point of carriers that the clean core traps, in the dipole's cell, with a search for lower electronic states, in our DFT code, 3 runs (576 atoms): 125 to 128 s each on one H100.", "r²SCAN relaxation of the host after the guest has left, in the dipole's cell, with a search for lower electronic states, in our DFT code, 2 runs (576 atoms): 57 to 59 s each on one H100.", "dielectric-dependent r²SCAN hybrid single point of the defect in the dipole's cell, with a search for lower electronic states, in our DFT code (576 atoms): 396 s on one H100.", "dielectric-dependent r²SCAN hybrid single point of the host alone in the dipole's cell, with a search for lower electronic states, in our DFT code (576 atoms): 153 s on one H100.", "r²SCAN relaxation of the host alone in the perfect supercell, with a search for lower electronic states, in our DFT code (576 atoms): 46 s on one H100.", "r²SCAN relaxation of the defect in the perfect supercell, with a search for lower electronic states, in our DFT code, 4 runs (576 atoms): 89 to 228 s each on one H100.", "HSE06 single point of the defect in the perfect supercell, with a search for lower electronic states, in our DFT code, 3 runs (576 atoms): 152 to 721 s each on one H100.", "HSE06 single point of the host alone in the perfect supercell, with a search for lower electronic states, in our DFT code (576 atoms): 111 s on one H200.", "dielectric-dependent r²SCAN hybrid single point of the defect in the perfect supercell, with a search for lower electronic states, in our DFT code (576 atoms): 572 s on one H100.", "dielectric-dependent r²SCAN hybrid single point of the host alone in the perfect supercell, with a search for lower electronic states, in our DFT code (576 atoms): 148 s on one H200."]}